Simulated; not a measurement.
{"formula": "GeSb4Te7", "space_group": "P-3m1", "property": "core-level shift in X-ray photoemission", "of": {"line": "Te 3d", "reference": "NiTe₂, in space group 164"}, "method": {"name": "r²SCAN without spin–orbit coupling, with a core electron taken out of one atom in a supercell of 108 atoms, and the valence electrons relaxed (ΔSCF). Our own script subtracts the reference crystal's result", "program": "VASP 6.6.1, with our DFT code and pydefect 0.10.1 for a charged supercell's images", "known_error": "In our tests on 31 lines of mostly covalent crystals with a gap and no oxygen or halogen, it missed the measured shifts by 0.3 eV on average, usually too high, and by about 0.9 in diamond, AlN and ZnS, while in ionic oxides most shifts were about 1 eV too high."}, "notes": ["The hole leaves the supercell charged. The screening part includes a correction of +0.02 eV for its periodic images, with the electrons' permittivity of 28.5 to 48.5 that our DFT code gives in r²SCAN.", "Counted from the valence band's top, as the known error's measurements of such crystals are too, a shift tells as much of that top as of the atom's charge. Counted from the Fermi level, as most spectra are, the line would lie higher by up to that top's real distance from the conduction band. The top is r²SCAN's, whose error differs between kinds of state, so a small shift between two crystals with unlike tops may be the functional's.", "If the valence band's top is mainly of the p states of Te, spin–orbit coupling would raise it, and the shift with it, by tenths of an eV.", "The sites of Te are numbered as the structure lists them, and a value without a site is the mean over its atoms.", "A positive shift is a higher binding energy than the reference's. The initial-state part is from the level's depth in the ground state, and the screening part is positive where the hole is screened less well than in the reference. Satellites, vibrations and surfaces are left out.", "The level's depth is from the crystal's own cell, and the screening part from two runs of the supercell with the same settings, with the hole and without. There the hole's atom is a species of its own, and the others may have softer PAW files.", "The reference was calculated at its measured structure.", "The remaining notes are on the crystal's structure and ground state.", "Without spin–orbit coupling, a narrow gap in r²SCAN+rVV10 of a compound of Sb, Te, Hg or Tl can be too wide as well as too narrow.", "With spin–orbit coupling a gap in r²SCAN+rVV10 is usually too narrow, so it needn't be nearer the real one than the gap without."], "structure": {"cell": {"a": 4.27, "c": 24.055}, "sites": [["Ge", "1a", 0, 0, 0], ["Sb", "2d", "1/3", "2/3", 0.1528], ["Sb", "2d", "1/3", "2/3", 0.4176], ["Te", "1b", 0, 0, 0.5], ["Te", "2c", 0, 0, 0.2234], ["Te", "2d", "1/3", "2/3", 0.6533], ["Te", "2d", "1/3", "2/3", 0.9304]], "relaxed_in": "r²SCAN+rVV10", "starting_structure": "a calculated one from the Materials Project"}, "values": {"binding_energy_from_the_valence_band_top_eV": 572.61, "binding_energy_shift_eV": -0.01, "initial_state_part_eV": -0.27, "screening_part_eV": 0.26, "binding_energy_from_the_valence_band_top_by_site_eV": {"Te1": 572.53, "Te2": 572.66, "Te3": 572.65, "Te4": 572.56}, "binding_energy_shift_by_site_eV": {"Te1": -0.09, "Te2": 0.04, "Te3": 0.03, "Te4": -0.06}, "initial_state_part_by_site_eV": {"Te1": -0.4, "Te2": -0.17, "Te3": -0.2, "Te4": -0.38}, "screening_part_by_site_eV": {"Te1": 0.32, "Te2": 0.21, "Te3": 0.23, "Te4": 0.32}, "counted_from": "the valence band's top", "reference_counted_from": "the Fermi level"}, "ground_state": {"method": "r²SCAN+rVV10", "program": "our DFT code", "energy_above_hull_meV_per_atom": 2, "magnetic_order": "none"}, "run_times": {"this_property": ["Our DFT code, r²SCAN DFPT permittivity and Born charges with their ground state (12 atoms, 144 k-points, 441-point k-mesh for the density and further k-points of its own for the field's response): 2.0 min on 16 vCPUs (AMD EPYC).", "pydefect, image-charge correction: 2 s on 4 vCPUs (AMD EPYC).", "Its runs, timed or not, include those on its reference."]}}